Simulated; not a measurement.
{"formula": "Bi3Ga5O12", "space_group": "Ia-3d", "property": "refractive index and optical absorption", "method": {"name": "r²SCAN by independent particles, moved to HSE06's gap, without excitons, local fields, phonons or spin–orbit coupling", "program": "dft", "known_error": "In our tests on 54 crystals with direct gaps over 1.2 eV, it missed the refractive index measured below the gap by 3% on average, while Abbe numbers were about a quarter too high, and absorption near the edge was often only half the measured."}, "notes": ["If p, d or f levels of Bi form a band edge, spin–orbit coupling mixes them, which can brighten a weak or forbidden transition, though not one that parity forbids.", "The onsets share the error of HSE06's gap. In our tests on 56 compounds of Tl, Pb or Bi, HSE06 without spin–orbit coupling missed the measured gap by 0.5 eV on average, and was usually too wide.", "Coordinates of k are in the reciprocal axes of the conventional cell.", "The remaining notes are on the crystal's structure and ground state.", "With spin–orbit coupling a gap in r²SCAN is usually too narrow, so it needn't be nearer the real one than the gap without."], "caution": "Some of these results are doubtful; see the notes after them.", "structure": {"cell": {"a": 12.534}, "sites": [["Bi", "24c", 0.125, 0, 0.25], ["Ga", "16a", 0, 0, 0], ["Ga", "24d", 0.375, 0, 0.25], ["O", "96h", 0.0311, 0.0514, 0.6478]], "relaxed_in": "r²SCAN", "starting_structure": "a calculated one from the Alexandria database"}, "values": {"refractive_index_at_long_wavelengths": 2.18, "electronic_permittivity": 4.75, "refractive_index_at_589_nm": 2.25, "abbe_number": 25, "onset_of_direct_absorption_at_1_per_μm_eV": 4.56, "onset_above_band_gap_eV": 0.15, "onset_of_direct_absorption_at_10_per_μm_eV": 4.72, "direct_absorption_at_589_nm_per_μm": 0, "efficiency_of_an_ideal_solar_cell_0.5_μm_thick_by_direct_absorption_percent": 0.0}, "ground_state": {"method": "r²SCAN", "program": "dft", "energy_above_hull_meV_per_atom": 25, "magnetic_order": "none"}, "notes_on_the_results": {"notes": ["Every transition is moved up by 0.76 eV, which makes the least direct gap 4.56 eV, as in HSE06. The band gap in HSE06 is 4.41 eV, and without phonons nothing is absorbed between the two.", "The transition across r²SCAN's least direct gap, at a point near k = (0.36, 0.04, 0), is weak: its Kane energy 2|p|²/m is 0.24 eV, as a mean over polarisations. That is summed over the 2 transitions within about 0.03 eV of the lowest. The first transition at that point whose mean Kane energy is 1 eV or more lies 0.16 eV higher.", "Up to 12 eV, the mean ε₂, smoothed by 0.1 eV, has peaks of 4.6 at 5.0 eV, 7.4 at 5.9 eV and 7.9 at 7.3 eV.", "Spin–orbit coupling, which is left out, narrows the least direct gap by 0.62 eV, and may move the onsets by as much.", "The remaining notes are on the crystal's structure and ground state.", "The ground state's band edges weren't searched for again with spin–orbit coupling, so its gap with that may be too wide.", "Without spin–orbit coupling, a wide gap in r²SCAN of an oxide of Bi is typically within about 10% of the measured edge of absorption."]}, "run_times": {"this_property": ["HSE06 single point with band energies (80 atoms, 2×2×2 k-mesh, bands at 2 k-points): 65 s on 32 vCPUs (AMD EPYC).", "r²SCAN single point with independent-particle optics (80 atoms, 3×3×3 k-mesh, 583 bands, k·p interpolation between the k-points): 69 s on 16 vCPUs (AMD EPYC).", "r²SCAN single point with independent-particle optics (80 atoms, 3×3×3 k-mesh, 1 k-point for the optics, 130 empty bands): 47 s on 16 vCPUs (Intel Xeon).", "Together these used 66 vCPU-minutes."]}}